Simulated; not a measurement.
{"formula": "ScAu2", "space_group": "I4/mmm", "property": "relaxed structure and ground state", "method": {"name": "RPBE", "program": "dft", "in_general": "The crystal is relaxed with density functional theory in a plane-wave PAW code, using RPBE, a GGA functional, with spin. DFT starts from a learned potential's guess (PET-MAD or PET-OMat) where that lies near the starting structure, and from the starting structure too where the guess goes far. A few collinear magnetic orders are tried wherever a moment survives, and the relaxation keeps the starting symmetry unless such an order lowers it. All this is at 0 K, for perfectly ordered crystals, without zero-point energy, spin–orbit coupling, a Hubbard U or long-range dispersion forces."}, "structure": {"cell": {"a": 3.603, "c": 8.904}, "sites": [["Sc", "2a", 0, 0, 0], ["Au", "4e", 0, 0, 0.3373]], "relaxed_in": "RPBE", "starting_structure": "a calculated one from the Materials Project", "before_relaxation": {"space_group": "I4/mmm", "cell": {"a": 3.544, "c": 8.777}, "sites": [["Sc", "2a", 0, 0, 0], ["Au", "4e", 0, 0, 0.3369]]}}, "values": {"volume_Å3_per_atom": 19.26, "density_g_per_cm3": 12.61, "formation_energy_eV_per_atom": -0.806, "band_gap_eV": 0.0, "magnetic_order": "none"}, "notes_on_the_results": {"notes": ["Relaxed ScAu₂: space group I4/mmm, 3 atoms in the primitive cell, 19.26 Å³ per atom, 12.61 g/cm³", "Neighbours: Sc has 10 Au (8 at 2.93 and 2 at 3.00 Å) and 4 Sc at 3.60 Å. Au has 5 Au (1 at 2.90 and 4 at 2.98 Å) and 5 Sc (4 at 2.93 and 1 at 3.00 Å).", "Formation energy: −0.806 eV per atom, from hcp Sc (space group P6_3/mmc, ferromagnetic in RPBE, unlike the real metal) and fcc Au (space group Fm-3m).", "Magnetism: no moments. No lower state came from starting with parallel spins.", "Band gap (RPBE): none, so it is a metal. The density of states at the Fermi level, averaged over about 0.1 eV, is 0.38 per eV per atom."]}, "run_times": {"this_calculation": ["RPBE single point, 4 runs (3 atoms): from 3 s (576 k-points, light settings) to 5 s (200 k-points, spin-polarised) on 4 vCPUs (AMD EPYC), summing to 16 s.", "RPBE relaxation, 2 runs (3 atoms): 5 s (864 k-points, 6 steps) and 12 s (3,888 k-points, 5 steps) on 4 vCPUs (AMD EPYC).", "RPBE single point with band energies (3 atoms, 864 k-points, bands at 336 k-points): 5 s on 4 vCPUs (AMD EPYC).", "Together these used 2.5 vCPU-minutes."]}}